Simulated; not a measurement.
{"formula": "BaAgIn3", "space_group": "Cmcm", "property": "plasma frequency and Fermi velocity", "method": {"name": "r²SCAN", "program": "The DFT code and BoltzTraP2 26.3.1", "known_error": "In our tests on 28 metals, its plasma frequencies missed the measured ones by 13% in the median and were mostly too high, most of all in the magnets Fe and FeSn, at 1.7 and 2.6 times the measured."}, "notes": ["BoltzTraP2 interpolated the bands from 872 irreducible k-points. The sums over the Fermi surface are at 300 K, without spin–orbit coupling. The plasma frequency is Drude's, unscreened. All electrons are taken to have one mean free path λ, which isn't calculated. Correlations that make electrons heavier are left out."], "values": {"plasma_frequency_eV": 4.66, "rms_fermi_velocity_1e5_m_per_s": 7.56, "resistivity_times_mean_free_path_1e-16_ohm_m2": 18.3, "lowest_plasma_frequency_eV": 4.15, "highest_plasma_frequency_eV": 5.09, "resistivity_times_mean_free_path_along_best_axis_1e-16_ohm_m2": 15.7, "resistivity_times_mean_free_path_along_worst_axis_1e-16_ohm_m2": 23.2}, "structure": {"cell": {"a": 6.825, "b": 12.206, "c": 6.778}, "sites": [["Ba", "4c", 0, 0.2494, 0.25], ["Ag", "4c", 0, 0.8704, 0.25], ["In", "4c", 0, 0.6437, 0.25], ["In", "8e", 0.2441, 0, 0]], "relaxed_in": "r²SCAN", "starting_structure": "a calculated one from the Open Quantum Materials Database"}, "ground_state": {"method": "r²SCAN", "program": "dft", "energy_above_hull_meV_per_atom": 0, "magnetic_order": "none"}, "notes_on_the_results": {"notes": ["The plasma frequency is 5.09 eV along c, 4.70 along a and 4.15 along b, with a root mean square of 4.66. On their own k-mesh, these sums have 0.41 states per eV and atom at the Fermi level.", "The resistivity times λ is 15.7 × 10⁻¹⁶ Ω m² along c, 17.5 along a and 23.2 along b, with a harmonic mean of 18.3."]}, "run_times": {"this_property": ["r²SCAN single point with band energies, 7 runs (10 atoms, 180 k-points): from 13 s (bands at 58 k-points) to 33 s (bands at 872 k-points) on 16 vCPUs (AMD EPYC), summing to 2.5 min.", "BoltzTraP2, band interpolation and Boltzmann transport, 4 runs (10 atoms, 6 bands): from 6 s (323 irreducible k-points) to 13 s (872 irreducible k-points) on 4 vCPUs (AMD EPYC), summing to 36 s.", "Together these used 43 vCPU-minutes."]}}